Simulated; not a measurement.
{"formula": "Sc4MnGa3", "space_group": "R-3m", "property": "magnetic ground state among collinear orders", "method": {"name": "r²SCAN", "program": "dft", "known_error": "On metals of V to Ni other than oxides and halides in our tests, it told rightly whether a magnet has a net moment or is an antiferromagnet in 82 of 96, made strong magnets' net moments 14% too large on average, and gave moments to 13 of 22 that have no magnetic order. Its competing phases and elements may have used any of our builds. Put on one zero, their energies agreed within 0.13 meV per atom in nine of ten, but about one magnetic run in fifty ended in another state."}, "notes": ["The moments are spins alone, and a site's is that within a sphere whose radius is about 0.4 of its atom's shortest bond.", "A label such as Sc1 counts that element's sites, in the structure's order.", "Moments that are too large can reverse the polarisation's sign, as they do in iron.", "In our tests r²SCAN made most magnetic metals' net moments too large, a few by over half. A weak moment can be several times too large, and even a large one may not be real."], "caution": "Some of these results are doubtful; see the notes after them.", "values": {"magnetic_order": "ferromagnetic", "kind_of_order_is_decided_in_this_method": true, "net_moment_μB_per_formula_unit": 2.85, "magnetisation_T": 0.22, "site_moments_μB": {"Sc1": -0.2, "Sc2": -0.18, "Mn": 3.98}, "spin_polarisation_at_fermi_level_percent": -30, "list_of_orders": [{"order": "parallel spins", "energy_meV_per_magnetic_atom": 0}, {"order": "spins opposed in none of the Mn–Mn pairs at 4.73 Å and half at 8.27 Å", "energy_meV_per_magnetic_atom": 4.0}, {"order": "spins opposed in none of the Mn–Mn pairs at 4.73 Å and all at 8.27 Å", "energy_meV_per_magnetic_atom": 20}, {"order": "spins opposed in 2/3 of the Mn–Mn pairs at 4.73 Å and 2/3 at 8.27 Å", "energy_meV_per_magnetic_atom": 106}]}, "structure": {"cell": {"a": 4.728, "c": 23.409}, "sites": [["Sc", "6c", 0, 0, 0.1273], ["Sc", "6c", 0, 0, 0.3775], ["Mn", "3a", 0, 0, 0], ["Ga", "3b", 0, 0, 0.5], ["Ga", "6c", 0, 0, 0.2565]], "relaxed_in": "r²SCAN", "starting_structure": "a calculated one from the Alexandria database"}, "ground_state": {"method": "r²SCAN", "program": "dft", "energy_above_hull_meV_per_atom": 78}, "notes_on_the_results": {"notes": ["By their coarse meshes of k-points, the list's energies can be several meV off.", "The polarisation is averaged over about 0.1 eV, and is negative since it favours the minority spin.", "This is the lowest state found from five collinear starts. The list's distances and energies, per Mn, are from rougher runs with fewer k-points, on the structure relaxed from parallel spins. With the two compared states relaxed and with the full k-points, the best other state of short period (spins opposed in none of the pairs at 4.73 Å and all at 8.27 Å) lies 17.9 meV per Mn higher. An order that turns over less often, as with two layers up and two down, or unevenly, as with one spin in four, lies closer to parallel spins, at +9.9 meV per Mn with the full k-points, but isn't counted as the best other state. The list leaves out further states, from +112 up."]}}